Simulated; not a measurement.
{"formula": "BaAuO2", "space_group": "P6_3/mmc", "property": "magnetic ground state among collinear orders", "method": {"name": "r²SCAN", "program": "dft", "known_error": "On oxides and halides that come out as metals without a U in our tests, it told rightly whether a magnet has a net moment or is an antiferromagnet in 25 of 44, and gave moments to 32 of 38 that have no magnetic order. Its competing phases and elements may have used any of our builds. Put on one zero, their energies agreed within 0.13 meV per atom in nine of ten, but about one magnetic run in fifty ended in another state."}, "notes": ["The moments are spins alone, and a site's is that within a sphere whose radius is about 0.4 of its atom's shortest bond.", "The values with spin–orbit coupling rest on a further run, with no atom moved and the spins started along c. All the others leave it out.", "Without a U, r²SCAN can turn an insulating oxide or halide with moments into a metal.", "r²SCAN can give a metal moments that are too large, or that the real one lacks, and can choose the wrong order."], "caution": "Some of these results are doubtful; see the notes after them.", "values": {"magnetic_order": "ferromagnetic", "kind_of_order_is_decided_in_this_method": false, "net_moment_μB_per_formula_unit": 1.0, "magnetisation_T": 0.12, "site_moments_μB": {"Au": 0.25, "O": 0.32}, "spin_polarisation_at_fermi_level_percent": -100, "whole_band_gap_of_the_insulating_spin_eV": 3.45, "with_spin_orbit": {"sizes_of_spin_moments_μB": {"Au": 0.26, "O": 0.3}, "net_spin_moment_μB_per_formula_unit": 0.97}, "without_it_on_the_same_k_points": {"sizes_of_spin_moments_μB": {"Au": 0.25, "O": 0.32}, "net_spin_moment_μB_per_formula_unit": 1.0}, "list_of_orders": [{"order": "parallel spins", "energy_meV_per_magnetic_atom": 0}, {"order": "spins opposed in 2/3 of the Au–Au pairs at 4.24 Å, 1/3 at 6.49 Å and 1/3 at 7.34 Å", "energy_meV_per_magnetic_atom": 8.0}, {"order": "spins opposed in 2/3 of the Au–Au pairs at 4.24 Å, 2/3 at 6.49 Å and 2/3 at 7.34 Å", "energy_meV_per_magnetic_atom": 8.4}, {"order": "spins opposed in none of the Au–Au pairs at 4.24 Å, half at 6.49 Å and none at 7.34 Å", "energy_meV_per_magnetic_atom": 25}]}, "structure": {"cell": {"a": 4.236, "c": 12.025}, "sites": [["Ba", "2a", 0, 0, 0], ["Au", "2c", "1/3", "2/3", 0.25], ["O", "4f", "1/3", "2/3", 0.0911]], "relaxed_in": "r²SCAN", "starting_structure": "a calculated one from the Alexandria database"}, "ground_state": {"method": "r²SCAN", "program": "dft", "energy_above_hull_meV_per_atom": 170}, "notes_on_the_results": {"notes": ["By their coarse meshes of k-points, the list's energies can be several meV off.", "The polarisation is averaged over about 0.1 eV, and is negative since it favours the minority spin.", "Another structure of this formula, one from the Materials Project in space group C2/m, lies 116 meV per atom below the crystal.", "The magnetic order is undecided, since the lowest states are too close to rank with confidence. One of them has opposed spins and no net moment, and the values are for another.", "This is the lowest state found from 12 collinear starts. The list's distances and energies, per Au, are from rougher runs with fewer k-points, on the structure relaxed from parallel spins. With the two compared states relaxed and with the full k-points, the best other state lies 1.1 meV per Au higher. The list leaves out further states, from +28 up.", "It is a half-metal, with its gap in the majority spin.", "Spin–orbit coupling takes the ground state's density of states at the Fermi level from 0.97 to 0.70 per eV per atom. So large a change may come from a sharp peak, and is then unreliable."]}}